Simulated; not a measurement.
{"formula": "AgIn3As2S2", "space_group": "P-4m2", "property": "orbital make-up of the electronic states", "method": {"name": "r²SCAN+rVV10, with Löwdin's projections of the states", "program": "our DFT code", "known_error": "In our tests on 61 crystals, our DFT code and VASP agreed within 0.05 eV on a centre and 1 point on a share nine times in ten, but another choice of orbitals often changes a share by 10 to 60% of itself, and typically moves a centre by 0.1 eV, or by 0.3 for an early metal's d and 0.7 for a metal's p."}, "notes": ["Our DFT code projects the states on free atoms' orbitals, made orthogonal by Löwdin's method, and our own script averages over energy, so counts and shares are approximate.", "A shell's centre is the mean energy of the middle 80% of its filled states, over all its element's atoms, and its marks are the means around their 10% and 90% points. Its count includes its share of the bonds, so a formally empty shell has one too.", "Energies are from the valence-band top, and states are counted down to −12 eV, or −17 for In 5s, In 5p, As 4s, As 4p and S 3p. A shell may have gaps between its marks, so its centre is a mean and needn't be a level. Weight in a distant band can pull a mark far out, and the centre too.", "The shares of the highest filled and the lowest empty state are means over any states that are degenerate with them. Those within 0.3 eV can differ, since a flatter band nearby can outweigh that state.", "The rest of the states lies in shells that aren't named, such as most elements' outer s, or in no orbital, as between the atoms. Most metals' empty p shells aren't projected on, so their neighbours' counts and shares take in part of that weight.", "These states are calculated without spin–orbit coupling, which would split In 5p.", "The remaining notes are on the crystal's structure and ground state.", "r²SCAN+rVV10 puts Cu's and Ag's filled d levels too high, so such a compound's gap is typically 0.6 to 1.1 eV too narrow, and can close."], "caution": "Some of these results are doubtful; see the notes after them.", "values": {"filled_shells": {"Ag 4d": {"electrons_per_atom": 9.8, "centre_eV": -3.06, "lower_mark_eV": -4.3, "upper_mark_eV": -1.2}, "In 5s": {"electrons_per_atom": 1.0, "centre_eV": -6.21, "lower_mark_eV": -11.8, "upper_mark_eV": -3.3}, "In 5p": {"electrons_per_atom": 1.6, "centre_eV": null, "lower_mark_eV": null, "upper_mark_eV": -1.5}, "As 4s": {"electrons_per_atom": 1.5, "centre_eV": -10.75, "lower_mark_eV": -12.7, "upper_mark_eV": -7.1}, "As 4p": {"electrons_per_atom": 3.8, "centre_eV": -2.72, "lower_mark_eV": -5.8, "upper_mark_eV": -1.0}, "S 3p": {"electrons_per_atom": 4.8, "centre_eV": -3.1, "lower_mark_eV": -5.4, "upper_mark_eV": -0.8}}, "shares_within_0.3_eV_of_the_valence_band_top_percent": {"S 3p": 44, "As 4p": 31, "Ag 4d": 20, "In 5p": 2, "the rest": 3}, "shares_within_0.3_eV_of_the_conduction_band_bottom_percent": {"In 5s": 44, "As 4s": 12, "S 3p": 10, "As 4p": 5, "In 5p": 4, "Ag 4d": 2, "the rest": 23}, "shares_of_the_highest_filled_state_percent": {"S 3p": 41, "As 4p": 38, "Ag 4d": 18, "In 5p": 1, "the rest": 2}, "shares_of_the_lowest_empty_state_percent": {"In 5s": 49, "As 4s": 14, "S 3p": 5, "In 5p": 3, "Ag 4d": 1, "the rest": 27}}, "structure": {"cell": {"a": 4.205, "c": 11.831}, "sites": [["Ag", "1a", 0, 0, 0], ["In", "1d", 0, 0, 0.5], ["In", "2f", 0.5, 0.5, 0.2386], ["As", "2g", 0, 0.5, 0.3689], ["S", "2g", 0, 0.5, 0.8788]], "relaxed_in": "r²SCAN+rVV10", "starting_structure": "a calculated one, made by putting other elements into a structure from the Materials Project or the Crystallography Open Database and relaxing it with the learned potential PET-OMat"}, "ground_state": {"method": "r²SCAN+rVV10", "program": "our DFT code", "energy_above_hull_meV_per_atom": 42, "magnetic_order": "none"}, "notes_on_the_results": {"notes": ["Part of In 5p lies far down, among the s bands, which pull its lower mark down to −11.9 eV, and can pull its centre too, which comes out at −4.79 eV, so neither is given as a value.", "At the conduction-band bottom the band is so light that few k-points lie near it, so the shares within 0.3 eV of it may be off by 10 points."]}, "run_times": {"this_property": ["Our DFT code, r²SCAN+rVV10 single point with density of states (8 atoms, 147 k-points, 845-point k-mesh for the density of states): 19 s on 16 vCPUs (AMD EPYC)."]}}